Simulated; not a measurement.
{"formula": "CuB2S4O16", "space_group": "P-1", "property": "surface energy and band edges", "of": {"face": "(-1 1 1)", "termination": "half a plane of O, with 2 O at 1.20 Å, B at 1.32 Å, O at 1.57 Å, half a plane of O at 1.72 Å and O at 1.94 Å beneath it as cut"}, "method": {"name": "r²SCAN on a slab, with HSE06 for the band edges that are marked so", "program": "dft", "known_error": "Magnets with a gap are untested, and on ten faces of other crystals ionisation energies were on average 0.8 eV too low in r²SCAN and 0.4 eV off in HSE06, and up to 1.7 and 1.1 too low."}, "notes": ["The slab was started in the crystal's magnetic order, and no other was tried at the face.", "The moments are sizes, for each element's outermost atoms, however deep those lie. Each is within a sphere whose radius is about 0.4 of its atom's shortest bond, so a change in that bond at the face changes the value by that alone.", "The cut isn't flat, but goes round some atoms.", "The cut breaks 2.5 Cu–O (2.36 Å) and 2.5 S–O (1.53 Å) bonds per nm², for the two new faces together.", "The slab's atoms weren't shaken in DFT, so any distortion that orders the orbitals at the face may have been missed. In our tests with a U on six faces whose ions have a choice of orbitals, shaking lowered two surface energies, by 12 and 23%.", "The slab is bare and stoichiometric. A learned potential (PET-OMat) chose its cut and starting positions, from which r²SCAN relaxed it, with its middle held. A reconstruction may have been missed.", "The remaining notes are on the crystal's structure and ground state.", "r²SCAN can choose the wrong magnetic order, or give one to a crystal that really has none."], "caution": "Some of these results are doubtful; see the notes after them.", "values": {"surface_energy_J_per_m2": 0.29, "ionisation_energy_eV": 8.78, "electron_affinity_eV": 7.07, "ionisation_energy_hse06_eV": 10.27, "electron_affinity_hse06_eV": 5.83, "gap_at_face_eV": 1.71, "tensile_surface_stress_averaged_over_directions_N_per_m": 0.4, "outer_atoms_move_out_from_slab_middle_A": {"O": -0.43}, "moment_within_spheres_of_topmost_atoms_μB": {"Cu": 0.73}, "their_moment_within_spheres_in_the_crystal_μB": {"Cu": 0.74}}, "structure": {"cell": {"a": 5.305, "b": 7.218, "c": 7.93, "alpha": 73.13, "beta": 70.89, "gamma": 85.53}, "sites": [["Cu", "1a", 0, 0, 0], ["B", "2i", 0.0976, 0.2751, 0.4642], ["S", "2i", 0.092, 0.42, 0.7502], ["S", "2i", 0.2818, 0.9918, 0.2947], ["O", "2i", 0.091, 0.072, 0.1966], ["O", "2i", 0.0826, 0.7351, 0.1049], ["O", "2i", 0.1062, 0.4221, 0.2917], ["O", "2i", 0.1802, 0.7944, 0.4338], ["O", "2i", 0.2139, 0.3558, 0.5725], ["O", "2i", 0.2817, 0.1201, 0.4176], ["O", "2i", 0.3003, 0.4877, 0.7926], ["O", "2i", 0.4516, 0.0328, 0.8121]], "relaxed_in": "r²SCAN", "starting_structure": "a measured one from the Crystallography Open Database", "slab": {"atoms": 115, "thickness_A": 17.1, "surface_cell": {"a": 9.04, "b": 9.28, "gamma": 72.9}}}, "ground_state": {"method": "r²SCAN", "program": "dft", "energy_above_hull_meV_per_atom": 0, "magnetic_order": "ferromagnetic", "kind_of_order_is_decided_in_this_method": false}, "notes_on_the_results": {"notes": ["Relaxing forms new S–O bonds of 1.56 Å in place of severed ones.", "It moves O atoms by up to 2.6 Å, so the values are of a face that has rearranged, and may no longer end as it was cut.", "Another cut of this face gives 0.32 J/m².", "The remaining notes are on the crystal's structure and ground state.", "The magnetic order is undecided, since the lowest states are too close to rank with confidence.", "Without a U, the gap in r²SCAN of a compound with moments on an open d shell can be several times too narrow."]}, "run_times": {"this_property": ["The learned potential PET-OMat, first guess at the structure, which DFT may not use (23 atoms): 9 s on 4 vCPUs (AMD EPYC).", "The learned potential PET-OMat, screening and relaxations of candidate slabs, 4 runs: from 2.5 min (at most 96 atoms, 1 face) to 14 min (at most 96 atoms, 15 faces) on 16 vCPUs (AMD EPYC), summing to 24 min.", "r²SCAN relaxation in a fixed cell, 8 runs (spin-polarised, cell with vacuum): from 98 s (69 atoms, 4 k-points, 10 steps) to 3.2 min (92 atoms, 9 k-points, 8 steps) on 16 vCPUs (Intel Xeon), summing to 19 min.", "r²SCAN single point, 15 runs (spin-polarised): from 9 s (23 atoms, 45 k-points) to 3.0 min (115 atoms, 9 k-points, cell with vacuum) on 16 vCPUs (Intel Xeon), summing to 16 min.", "r²SCAN single point with band energies, 5 runs (spin-polarised): from 15 s (23 atoms, 36 k-points, bands at 1 k-point) to 6.0 min (115 atoms, 9 k-points, bands at 14 k-points, cell with vacuum) on 16 vCPUs (Intel Xeon), summing to 16 min.", "HSE06 single point with band energies (23 atoms, 36 k-points, bands at 3 k-points, spin-polarised): 73 s on 16 vCPUs (Intel Xeon).", "HSE06 single point, 4 runs (69 atoms, 4 k-points, spin-polarised, cell with vacuum): 2.9 to 7.7 min each on 16 vCPUs (Intel Xeon), summing to 20 min.", "Together these used 26 vCPU-hours.", "These runs were for 4 cuts of its faces together."]}}